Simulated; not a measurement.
{"formula": "HfS3", "space_group": "Cmcm", "property": "point defect", "of": {"defect": "Cl on S's site", "site": ["S", "4c", 0, 0.7239, 0.25]}, "method": {"name": "HSE06 supercell at one k-point, with the atoms held where r²SCAN+rVV10 left them after a search in PBEsol, and corrected for its size", "program": "VASP 6.6.1, with our DFT code for the band gap and the permittivities, and pydefect 0.10.1 for the correction"}, "notes": ["Charges from +1 to −3 were calculated, in a supercell of 48 atoms whose images lie 10.1 Å apart. There, at one mean-value k-point, away from Γ, VASP relaxed 20 defect structures with PBEsol, and then, with r²SCAN+rVV10, the best at each charge that the defect held. A relaxation stops, often at its first step in the second functional, once it is predicted to gain under 4 meV more in the first or 8 meV in the second, and that gain is counted. One that runs out of steps may have up to 50 meV left. The size correction (after Kumagai and Oba) uses a static permittivity of 5.5 to 14.3 by axis. Of two sites it is on the one that is lowest at a charge of +1, by 0.95 eV in PBEsol. Its other charges were started only there, and on another site its levels may differ.", "Only the nearest neighbours are listed, so longer bonds may be left out.", "The remaining notes are on the crystal's structure and ground state.", "The gap in r²SCAN+rVV10 is typically 20 to 30% too narrow, by our tests."], "caution": "Some of these results are doubtful; see the notes after them.", "structure": {"cell": {"a": 5.1, "b": 18.193, "c": 3.596}, "sites": [["Hf", "4c", 0, 0.1742, 0.25], ["S", "4c", 0, 0.7239, 0.25], ["S", "8g", 0.2042, 0.9111, 0.25]], "relaxed_in": "r²SCAN+rVV10", "starting_structure": "a calculated one from the Alexandria database"}, "values": {"host_band_gap_eV": 1.79, "stable_charges": [1, -1], "transition_levels": [{"charges": "+1/-1", "above_valence_band_eV": 1.53, "below_conduction_band_eV": 0.27}]}, "ground_state": {"method": "r²SCAN+rVV10", "program": "our DFT code", "energy_above_hull_meV_per_atom": 8, "magnetic_order": "none"}, "notes_on_the_results": {"notes": ["VASP then ran HSE06 on five of the defect's structures and on the perfect cell, with the atoms held. Those are the states that were stable in r²SCAN or might become so, and the hybrid hasn't tested any other charge. The valence-band top is the perfect cell's highest level, moved by r²SCAN's step from its k-point to the true top, and the gap of 1.8 eV is HSE06's by our DFT code. These values leave out spin–orbit coupling, which hardly changes the ground state's gap.", "As the Fermi level rises through the gap, the defect's charge goes from +1 to −1. (+1/−1) lies 1.53 eV above the valence-band top and 0.27 eV below the conduction-band bottom. It takes more than one electron at once (negative U), and there the charge 0 lies 0.16 eV higher by a hydrogen-like estimate.", "Counting from the valence-band top, the study from r²SCAN+rVV10's energies, in the same gap, has (+1/−1) at 1.31 eV; (−1/−3) at 1.74 eV.", "At a charge of +1, it has 4 Hf at 2.66 to 2.81 Å and 1 S at 3.24 Å, where S had 4 Hf at 2.58 to 2.71 Å and 1 S at 3.26 Å. At a charge of −1, it has 4 Hf at 2.69 to 2.83 Å and 4 S at 3.22 to 3.25 Å, where S had 4 Hf at 2.58 to 2.71 Å and 4 S at 3.26 Å.", "At a charge of −3, HSE06 leaves a force of 0.7 eV/Å, net of any in the perfect cell, on an atom of a localised state that misses being stable by 0.28 eV, so that state might gain up to some tenths of an eV by relaxing.", "The remaining notes are on the crystal's structure and ground state.", "The crystal lies 8 meV per atom above another structure of this formula, one from the Materials Project in space group P2_1/m."], "on_the_method": {"known_error": "Twenty donors' levels were 0.13 eV from measured ones on average, but the eight deeper than 0.1 eV were 0.3 off and the worst 1.2."}}, "run_times": {"this_property": ["Our DFT code, r²SCAN single point, 2 runs (8 atoms): 8 s (60 k-points) and 10 s (224 k-points) on 4 vCPUs (AMD EPYC).", "Our DFT code, r²SCAN single point with band energies, 2 runs (8 atoms, 60 k-points): 6 s (bands at 4 k-points) and 10 s (bands at 68 k-points) on 4 vCPUs (AMD EPYC).", "Our DFT code, HSE06 single point with band energies (8 atoms, 96 k-points, bands at 1 k-point): 47 s on 16 vCPUs (AMD EPYC).", "Our DFT code, r²SCAN single point with band energies (8 atoms, 140 k-points, bands at 4 k-points): 5 s on 4 vCPUs (AMD EPYC).", "Our DFT code, r²SCAN DFPT Γ-point phonons, permittivity and Born charges with their ground state (8 atoms, 140 k-points, 480-point k-mesh for the density and further k-points of its own for the field's response): 55 s on 16 vCPUs (AMD EPYC).", "pydefect, finite-size charge corrections, 25 runs: 2 to 4 s each on 4 vCPUs (AMD EPYC), summing to 68 s.", "Its runs, timed or not, include those on the perfect crystal, and the semilocal search for the defect's structures."]}}